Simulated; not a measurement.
{"step": "CH3NCH* → CH3N* + CH*", "face": "Ni₂Al₃(10-11)", "about": "Part of a network of reactions for the thermal atomic layer deposition of Ni2Al3 on itself. The slab was cut from the crystal at rev-vdW-DF2's lattice (a = 4.023, c = 4.895 Å), and is 8.5 Å thick, with its lowest 56% of atoms held and Al outermost. In rev-vdW-DF2 it had the lowest surface energy of 27 endings of 9 low-index faces that aren't polar, each in its smallest cell, at chemical potentials midway between those of the film's equilibria with its two neighbouring solids. In rev-vdW-DF2's tests of this slab with Cl, CO and an adatom, a finer k-mesh than the energies' moved an energy of adsorption by up to 0.01 eV (0.9%), a wider cell (where the site was the same) by 0.01 eV (0.9%), and more held layers by 0.04 eV (2.9%), where the percentages are of those energies' mean size.", "method": "Plane-wave PAW DFT in our DFT code. rev-vdW-DF2 made the structures and vibrations, from starts that learned potentials proposed, and r²SCAN+rVV10, optB88-vdW and RPBE are single points on those structures. optB88-vdW is close kin to rev-vdW-DF2, so their agreement shows little, and RPBE has no dispersion, so it binds large fragments too weakly. A star marks what is adsorbed. Each fragment is alone in its cell on a clean face, where a film that grows is crowded and rough. Energies are electronic, with no zero-point energy unless they say so. The slab is Al60Ni30, with its lowest 50 atoms held, in a cell of 1.21 nm² by 25 Å, with a dipole correction. Its k-mesh is 2×2 shifted for structures and 3×3 for energies, which are extrapolated from a Gaussian smearing of 0.2 eV. Each energy had a search for lower electronic states. rev-vdW-DF2's also tested for a magnet, and the other methods have spin only where it found one. Wavenumbers are with the slab held still, so by the reduced mass the stretch of a bond to one of its atoms is too low, by up to about half where that atom is much the lighter. Reactants and products are each at their lowest found, and apart, from runs that aren't among those timed here. Atoms count as bonded within 1.22 times the sum of their covalent radii plus 0.1 Å, and hollows of different stacking aren't told apart.", "search": "The learned potential PET-MAD began 18 scans and 40 guesses with the bonds half made, and refined the lowest, which it also tried at 24 other places. Another learned potential climbed from 32 copies of the lowest tops. DFT tried 3 of the lowest paths, and a lower one may exist. Moves between sites and conformers are taken to be faster than the step. One calculator jumped between all these structures, which is the likely cause of any warning on its trajectory's energy.", "known_errors": ["Against 15 barriers of small molecules on Ru, Rh, Ir and NiAl, derived from measurements (three are those of functionals that match molecular beams, one of them RPBE), the mean absolute error was 0.41 eV (46% of the mean size) in rev-vdW-DF2, 0.50 (55%) in r²SCAN+rVV10, 0.35 (39%) in optB88-vdW and 0.16 (18%) in RPBE. On average rev-vdW-DF2 put the 7 from the gas 0.56 eV (77%) too low, the 5 splittings on the surface 0.29 eV (31%) too low and the 3 recombinations 0.28 eV (22%) too high. In rev-vdW-DF2, 29 differences between them of over 0.2 eV (0.87 on average) were 58% off, and 86% had the right sign. So rev-vdW-DF2 missed our pass mark (0.2 eV and 25%, with differences under 50% off and 85% right in sign). RPBE met it. Trends between faces are barely tested. No measured case had a halogen, a precursor or a large ligand, or was on Mo or a silicide.", "A random 162 steps were searched again on PET-MAD alone, about three times as hard and from another seed. In rev-vdW-DF2 its top was over 0.1 eV lower (about 14% of a typical barrier) in 24, and that much higher in 11. Only 10 of the lower ones were converged saddles that lead to the products, and those were at most 0.5 eV lower.", "As a test of the program alone, VASP made r²SCAN+rVV10 single points on the same structures for 1099 steps of smaller fragments without spin. Its barriers differed from our DFT code's by a mean 0.004 eV (0.6% of their mean size), and by at most 0.03."], "outcome": "The top is a saddle that was converged on DFT's forces, with a negative curvature along its mode. DFT relaxations from its two sides gave the structures before and after it. Those could stop at 0.05 eV/Å, so either may be a shelf and no true minimum.", "top_above_the_reactants_eV": {"rev-vdW-DF2": 1.54, "r²SCAN+rVV10": 1.62, "optB88-vdW": 1.51, "RPBE": 1.45, "range": "0.17 eV, 11% of their mean size (0.11 eV without RPBE)"}, "reaction_energy_eV": {"rev-vdW-DF2": -1.11, "r²SCAN+rVV10": -1.31, "optB88-vdW": -1.15, "RPBE": -1.17, "range": "0.20 eV, 17% of their mean size (0.20 eV without RPBE)", "signs": "agree"}, "rates": {"about": "By transition-state theory, at kT/h over the highest in free energy of the top and the two sides, with no tunnelling, diffusion or count of equivalent paths. Where two fragments meet, a constant is per site, and is to be multiplied by both coverages. The adsorbate's atoms vibrate harmonically on a rigid slab, with imaginary modes and those under 50 cm⁻¹ raised to that, which understates the entropy of what is loosely bound.", "°C": [200, 300, 400], "forward": {"rev-vdW-DF2_zero_point_change_to_the_top_eV": -0.1, "rev-vdW-DF2_prefactor_over_the_top_at_300_°C_per_s": "5.8e+13", "log10_rate_constant_per_s": {"rev-vdW-DF2": [-1.7, 1.1, 3.1], "r²SCAN+rVV10": [-2.5, 0.4, 2.5], "optB88-vdW": [-1.3, 1.4, 3.3], "RPBE": [-0.7, 1.9, 3.8], "range": [1.8, 1.5, 1.3], "range_without_RPBE": [1.2, 1.0, 0.8]}}, "backward": {"rev-vdW-DF2_zero_point_change_to_the_top_eV": -0.04, "rev-vdW-DF2_prefactor_over_the_top_at_300_°C_per_s": "2.5e+13", "log10_rate_constant_per_s": {"rev-vdW-DF2": [-14.6, -9.6, -6.2], "r²SCAN+rVV10": [-17.4, -12.0, -8.2], "optB88-vdW": [-14.6, -9.7, -6.2], "RPBE": [-14.1, -9.3, -5.9], "range": [3.3, 2.7, 2.3], "range_without_RPBE": [2.8, 2.4, 2.0]}}}, "in_rev-vdW-DF2": {"apart": {"CH3NCH*": "C to 2 Al; N to 2 Al", "CH3N*": "N to 3 Al", "CH*": "C to 4 Al"}, "along_the_path": {"before": {"eV_against_the_top_on_the_structures_mesh": -1.52, "parting_C1–N3_Å": 1.5, "bonded": "C to 2 Al; N to 2 Al"}, "top": {"eV_against_the_top_on_the_structures_mesh": 0.0, "parting_C1–N3_Å": 2.21, "bonded": "C to 4 Al; N to 2 Al"}, "after": {"eV_against_the_top_on_the_structures_mesh": -2.01, "parting_C1–N3_Å": 3.34, "bonded": "C to 4 Al; N to 3 Al"}}, "at_the_top": {"bonds_to_the_slab_Å": {"C1–Al(s)": [1.96, 2.0, 2.3, 2.51], "N3–Al(s)": [1.89, 1.91]}, "own_bonds_Å": {"C1–H2": 1.1, "N3–C4": 1.45, "C4–H5": 1.1, "C4–H6": 1.11, "C4–H7": 1.1}, "bader_charge_e": -2.91, "bader_charges_e": {"C1": -1.76, "H2": 0.04, "N3": -1.54, "C4": 0.34, "H5": 0.0, "H6": 0.01, "H7": -0.01}, "work_function_eV": {"clean": 3.87, "with_it": 3.65}, "largest_move_of_a_slab_atom_Å": 0.17, "wavenumbers_cm-1": "283i 68i 135 144 256 357 433 465 507 675 828 1046 1063 1096 1381 1427 1434 2873 2919 2949 2989", "structure_Å": "C1 0.00 0.00 0.98; H2 0.13 0.01 2.07; N3 -2.10 -0.45 1.46; C4 -2.35 -0.52 2.89; H5 -3.20 0.13 3.17; H6 -1.48 -0.16 3.47; H7 -2.57 -1.54 3.22; Al(s) 1.31 -1.11 -0.04; Al(s) -2.17 0.94 0.16; Al(s) 0.53 1.60 -0.03; Al(s) -1.41 -1.62 0.14"}}, "run_times": ["a search for a fragment's poses with the learned potential PET-MAD (97 atoms): 694 s on 16 vCPUs (AMD EPYC).", "a search for a step's saddles with the learned potential PET-MAD (97 atoms): 1,950 s on 16 vCPUs (Intel Xeon).", "rev-vdW-DF2 search for a saddle and its ends in our DFT code, with the learned potential PET-MAD choosing the steps, 2 runs (97 atoms): 515 to 1,074 s each on 16 vCPUs (AMD EPYC, Intel Xeon).", "rev-vdW-DF2 relaxation of a slab in our DFT code (90 atoms): 31 s on 16 vCPUs (AMD EPYC).", "rev-vdW-DF2 single point on a slab in our DFT code, with a search for lower electronic states, 3 runs (90 to 97 atoms): 43 to 1,002 s each on 16 vCPUs (Intel Xeon).", "r²SCAN+rVV10 single point on a slab in our DFT code, with a search for lower electronic states, 2 runs (90 to 97 atoms): 135 to 386 s each on 16 vCPUs (AMD EPYC, Intel Xeon).", "optB88-vdW single point on a slab in our DFT code, with a search for lower electronic states, 2 runs (90 to 97 atoms): 32 to 34 s each on 16 vCPUs (AMD EPYC).", "RPBE single point on a slab in our DFT code, with a search for lower electronic states, 2 runs (90 to 97 atoms): 42 to 132 s each on 16 vCPUs (AMD EPYC, Intel Xeon).", "searches for saddles and their ends with a learned potential, and not DFT (97 atoms): 27 s on one shared H100.", "rev-vdW-DF2 force constants of an adsorbate by finite differences in our DFT code, 2 runs (97 atoms): 747 to 861 s each on 16 vCPUs (Intel Xeon)."]}